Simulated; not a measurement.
{"formula": "In4SnGeSe8", "space_group": "R3m", "property": "phonon spectrum", "method": {"name": "harmonic phonons by finite displacements in r²SCAN+rVV10", "program": "Our DFT code for the forces and phonopy 4.13 for the interpolation, with our own scripts for the force constants and sums", "known_error": "In our tests of r²SCAN, 11 of 136 crystals with a measured structure had an imaginary mode, and in 7 crystals whose lowest mode was at 20i to 73i cm⁻¹, VASP's lay within 9 cm⁻¹ of it."}, "notes": ["The force constants are from frozen waves at 4 distinct wavevectors, on a superlattice that is at least 16 Å across. The softest waves were calculated again with more k-points.", "The electrons are smeared by 0.15 eV, which weakens any anomaly that comes from the Fermi surface.", "The zone's boundary is listed only where a wave doubles the cell.", "In a metal an imaginary mode can depend on the functional: in our test on a compound without moments, one of about 70i cm⁻¹ in r²SCAN was a real 75 in PBEsol.", "The k-points can move a metal's low modes far: in our tests a denser mesh raised one by half in one metal, and made a large imaginary one real in another.", "The dispersion's lines are in the reciprocal axes of the conventional cell, and run from Γ up to the wave that doubles the primitive cell. A point with * is interpolated, which is least sure for the lowest branches, and can make a real mode imaginary.", "A negative frequency is an imaginary one.", "Wavevectors q are in the reciprocal axes of the conventional cell.", "The values leave out spin–orbit coupling."], "caution": "Some of these results are doubtful; see the notes after them.", "values": {"has_imaginary_modes": true, "most_imaginary_frequency_cm-1": -33, "most_imaginary_at": "q = (0, 1/2, 1)", "highest_frequency_cm-1": 201, "optical_frequencies_at_gamma_cm-1": [31, 31, 33, 47, 49, 49, 54, 54, 82, 82, 82, 93, 93, 98, 106, 106, 111, 123, 123, 127, 133, 142, 142, 143, 144, 145, 145, 146, 152, 153, 153, 163, 163, 169, 182, 182, 186, 186, 191], "frequencies_at_zone_boundary_cm-1": {"q = (0, 1/2, 1)": [-33, -27, 36, 39, 43, 49, 56, 59, 60, 63, 71, 77, 89, 90, 94, 97, 99, 103, 107, 107, 113, 119, 125, 127, 132, 134, 137, 138, 144, 146, 148, 152, 153, 155, 157, 167, 173, 177, 183, 187, 190, 201], "q = (1/2, 0, 1/2)": [-20, 22, 29, 30, 38, 48, 48, 51, 57, 61, 68, 82, 89, 94, 95, 97, 105, 107, 111, 116, 121, 123, 125, 128, 133, 136, 139, 141, 141, 144, 144, 147, 151, 159, 159, 163, 174, 180, 182, 189, 190, 201], "q = (0, 0, 3/2)": [-16, -16, 32, 35, 35, 39, 39, 48, 60, 60, 64, 77, 85, 85, 89, 89, 101, 107, 108, 113, 113, 121, 121, 126, 139, 139, 139, 146, 146, 149, 151, 151, 154, 154, 162, 172, 174, 182, 182, 190, 190, 197]}, "dispersion_cm-1": {"(ζ, 0, 0)": {"ζ = 0": [0, 0, 0, 31, 31, 33, 47, 49, 49, 54, 54, 81, 81, 82, 93, 93, 98, 106, 106, 111, 123, 123, 127, 133, 142, 142, 143, 144, 145, 145, 146, 152, 153, 153, 163, 163, 169, 182, 182, 186, 186, 191], "ζ = 3/4*": [7, 11, 27, 28, 37, 42, 47, 56, 59, 59, 66, 77, 82, 88, 95, 98, 100, 104, 106, 112, 113, 122, 125, 128, 132, 137, 140, 142, 144, 148, 148, 151, 156, 157, 159, 168, 171, 181, 182, 189, 189, 198], "ζ = 3/2": [-33, -27, 36, 39, 43, 49, 56, 59, 60, 63, 71, 77, 89, 90, 94, 97, 99, 103, 107, 107, 113, 119, 125, 127, 132, 134, 137, 138, 144, 146, 148, 152, 153, 155, 157, 167, 173, 177, 183, 187, 190, 201]}, "(ζ, ζ, 0)": {"ζ = 0": [0, 0, 0, 31, 31, 33, 47, 49, 49, 54, 54, 81, 81, 82, 93, 93, 98, 106, 106, 111, 123, 123, 127, 133, 142, 142, 143, 144, 145, 145, 146, 152, 153, 153, 163, 163, 169, 182, 182, 186, 186, 191], "ζ = 1/3*": [-28, 15, 29, 37, 39, 46, 49, 55, 57, 68, 73, 83, 89, 91, 95, 97, 104, 105, 108, 110, 115, 121, 128, 130, 131, 131, 136, 141, 142, 144, 146, 150, 151, 156, 161, 166, 172, 175, 185, 188, 191, 201], "ζ = 1/2": [-33, -27, 36, 39, 43, 49, 56, 59, 60, 63, 71, 77, 89, 90, 94, 97, 99, 103, 107, 107, 113, 119, 125, 127, 132, 134, 137, 138, 144, 146, 148, 152, 153, 155, 157, 167, 173, 177, 183, 187, 190, 201]}, "(0, 0, ζ)": {"ζ = 0": [0, 0, 0, 31, 31, 33, 47, 49, 49, 54, 54, 81, 81, 82, 93, 93, 98, 106, 106, 111, 123, 123, 127, 133, 142, 142, 143, 144, 145, 145, 146, 152, 153, 153, 163, 163, 169, 182, 182, 186, 186, 191], "ζ = 3/4*": [-2, -2, 30, 30, 33, 34, 45, 45, 56, 57, 57, 82, 83, 83, 92, 92, 102, 102, 105, 105, 119, 127, 127, 129, 139, 139, 142, 143, 146, 146, 152, 152, 158, 158, 158, 164, 171, 182, 182, 188, 188, 194], "ζ = 3/2": [-16, -16, 32, 35, 35, 39, 39, 48, 60, 60, 64, 77, 85, 85, 89, 89, 101, 107, 108, 113, 113, 121, 121, 126, 139, 139, 139, 146, 146, 149, 151, 151, 154, 154, 162, 172, 174, 182, 182, 190, 190, 197]}}, "density_of_states": {"bin_width_cm-1": 20, "percent_of_modes": [1, 7, 11, 6, 11, 11, 15, 18, 8, 9, 1], "percent_imaginary": 3.0}, "mean_frequency_cm-1": null, "zero_point_energy_meV_per_atom": null, "vibrational_entropy_J_per_K_mol_atoms": null, "isochoric_heat_capacity_J_per_K_mol_atoms": null}, "structure": {"cell": {"a": 8.136, "c": 20.122}, "sites": [["In", "3a", 0, 0, 0], ["In", "9b", 0.1637, 0.8363, 0.4553], ["Sn", "3a", 0, 0, 0.6165], ["Ge", "3a", 0, 0, 0.2423], ["Se", "3a", 0, 0, 0.3819], ["Se", "3a", 0, 0, 0.8636], ["Se", "9b", 0.1572, 0.8428, 0.7099], ["Se", "9b", 0.1679, 0.8321, 0.1963]], "relaxed_in": "r²SCAN+rVV10", "starting_structure": "a calculated one from the Alexandria database"}, "ground_state": {"method": "r²SCAN+rVV10", "program": "our DFT code", "energy_above_hull_meV_per_atom": 100, "magnetic_order": "none"}, "notes_on_the_results": {"notes": ["There are imaginary modes at 3 of the 4 wavevectors that were calculated. The lowest calculated mode is 33i cm⁻¹ at q = (0, 1/2, 1). It has 61% of its kinetic energy on Se, 25% on In and 11% on Sn. Se moves furthest. So the crystal, as calculated, would distort at 0 K, unless zero-point motion prevents it. Heat can make such a structure stable, which harmonic phonons can't show.", "The sums over the modes don't count as values, since they need every mode to be real. With every imaginary mode, which is 3.0% of all, taken as a real one of the same size, the sums over the zone give a mean frequency of 112 cm⁻¹, a zero-point energy of 20.9 meV per atom, and at 298 K an entropy of 44.6 and a heat capacity of 24.2 J/(K·mol of atoms)."]}, "run_times": {"this_property": ["Our DFT code, r²SCAN+rVV10 single point (14 atoms, 128 k-points): 83 s on 4 vCPUs (Intel Xeon).", "Our DFT code, r²SCAN+rVV10 single point, 109 runs: from 24 s (14 atoms, 128 k-points) to 5.5 min (28 atoms, 200 k-points) on 16 vCPUs (Intel Xeon), summing to 2.7 h.", "phonopy, phonon spectrum and thermal properties from given force constants (14 atoms): 2 s on 4 vCPUs (AMD EPYC).", "phonopy, phonon density of states from given force constants (14 atoms): 2 s on 4 vCPUs (AMD EPYC).", "phonopy, phonon dispersion from given force constants (14 atoms): 2 s on 4 vCPUs (AMD EPYC).", "Together these used 44 vCPU-hours."]}}